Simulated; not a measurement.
{"formula": "V4O5F7", "space_group": "P1", "property": "relaxed structure and formation energy", "method": {"name": "r²SCAN+U (U = 1 eV on V)", "program": "dft", "known_error": "On oxides and halides with a U in our tests, it missed measured formation enthalpies by 0.03 eV per atom and volumes by 1% on average. Its competing phases and elements may have used any of our builds. Put on one zero, their energies agreed within 0.13 meV per atom in nine of ten, but about one magnetic run in fifty ended in another state."}, "notes": ["The hull is built from a list of measured and predicted phases of these elements, in the same method. Most of those were relaxed by a learned potential and then loosely by DFT, which in a few left the potential's cell as it was.", "The energies of the metals with a U, and of O₂, F₂ and Cl₂, each have a shift that is fitted to measured formation enthalpies.", "In our tests on fluorides of Cr and Co, the method favoured the metal's higher valence by about 0.2 eV per metal atom, which bears on the energy above the hull.", "A label such as V1 counts that element's sites, in the structure's order.", "The formation energy is relative to V's fitted energy, O₂'s fitted energy and F₂'s fitted energy.", "The relaxed crystal is itself among the listed phases, one from the Materials Project.", "Its gap is called direct or indirect in the zone of the magnetic cell, which is twice as large as the crystal's primitive cell and folds its bands.", "In our tests on five chlorides and bromides, the gap in r²SCAN with a U was up to 1.5 eV too narrow. We have tested no fluoride, whose gap may be several eV too narrow.", "r²SCAN+U can choose the wrong magnetic order, or give one to a crystal that really has none.", "A U can give moments to a compound with one d electron that really has none, as it does the metal SrVO₃, and VO₂, whose ions really pair.", "With a U, an order of the d orbitals can distort a crystal far more than it really does."], "caution": "Some of these results are doubtful; see the notes after them.", "structure": {"cell": {"a": 5.102, "b": 5.274, "c": 8.933, "alpha": 73.2, "beta": 89.78, "gamma": 61.09}, "sites": [["V", "1a", 0, 0, 0], ["V", "1a", 0.204, 0.5708, 0.7537], ["V", "1a", 0.5059, 0.0668, 0.5], ["V", "1a", 0.7807, 0.517, 0.2591], ["O", "1a", 0.1322, 0.2866, 0.3465], ["O", "1a", 0.1992, 0.8127, 0.8826], ["O", "1a", 0.6217, 0.305, 0.4122], ["O", "1a", 0.8424, 0.7998, 0.0863], ["O", "1a", 0.8478, 0.7924, 0.669], ["F", "1a", 0.1613, 0.3016, 0.9323], ["F", "1a", 0.2923, 0.2707, 0.6459], ["F", "1a", 0.3179, 0.8212, 0.1682], ["F", "1a", 0.3545, 0.7752, 0.592], ["F", "1a", 0.6672, 0.3007, 0.8419], ["F", "1a", 0.6973, 0.7981, 0.3768], ["F", "1a", 0.7661, 0.3118, 0.1206]], "relaxed_in": "r²SCAN+U (U = 1 eV on V)", "before_relaxation": {"source": "a calculated one from the Alexandria database", "space_group": "C2", "cell": {"a": 9.396, "b": 5.228, "c": 9.085, "beta": 109.46}, "sites": [["V", "4c", 0.106, 0, 0.8793], ["V", "4c", 0.1374, 0.5452, 0.3788], ["O", "2a", 0, 0.1109, 0], ["O", "4c", 0.0052, 0.7409, 0.7961], ["O", "4c", 0.2481, 0.7916, 0.4667], ["F", "2b", 0, 0.5865, 0.5], ["F", "4c", 0.0006, 0.238, 0.7146], ["F", "4c", 0.2464, 0.3212, 0.9548], ["F", "4c", 0.249, 0.4483, 0.241]]}}, "values": {"formation_energy_eV_per_atom": -2.772, "energy_above_hull_meV_per_atom": 5, "band_gap_eV": 1.13, "gap_is_direct": false, "least_direct_gap_eV": 1.15, "density_g_per_cm3": 3.48, "volume_Å3_per_atom": 12.42, "magnetic_order": "antiferromagnetic", "kind_of_order_is_decided_in_this_method": true, "net_moment_μB_per_formula_unit": 0.0, "dimensions_of_bonding": 3, "is_polar": true, "nearest_neighbours_Å": {"V–O": 1.63, "V–F": 1.87}, "neighbours": {"V1": "2 O at 1.64 and 1.65 Å (103° apart) and 4 F (2 at 1.87, 1 at 2.07 and 1 at 2.10 Å) [VO₂F₄ octahedron, uneven bonds, angles 78 to 103°]", "V2": "2 O at 1.64 and 1.94 Å and 4 F at 1.90 to 2.08 Å [VO₂F₄ octahedron, uneven bonds, angles 80 to 99°]", "V3 and V4": "3 O (1 at 1.63 to 1.64 and 2 at 1.93 to 1.96 Å) and 3 F at 1.89 to 2.10 Å [VO₃F₃ octahedron, uneven bonds, angles 81 to 99°]", "O1, O2, O3, O4 and O5": "2 V (1 at 1.63 to 1.65 and 1 at 1.93 to 1.96 Å) (143 to 163° apart)", "F1, F2, F4, F5, F6 and F7": "2 V at 1.87 to 2.10 Å (143 to 163° apart)", "F3": "2 V at 1.87 and 2.10 Å (148° apart)"}, "shortest_distances_of_other_pairs_Å": {"V–V": 3.41}, "lowest_mixture_of_other_formulas": [{"formula": "VOF2", "space_group": "Cc", "share_of_atoms": 0.75, "formation_energy_eV_per_atom": -2.88, "structure_is_from": "our own calculations"}, {"formula": "VO2F", "space_group": "Cc", "share_of_atoms": 0.25, "formation_energy_eV_per_atom": -2.469, "structure_is_from": "the Materials Project"}], "energy_above_that_mixture_meV_per_atom": 5}, "notes_on_the_results": {"notes": ["DFT reaches this structure both by itself and after a learned potential has taken the relaxation's first steps. No distortion of lower symmetry was looked for, except any that an order of spins or orbitals brings, so the crystal may be unstable against one.", "The crystal's relaxation began in space group C2 with 16 atoms in the primitive cell, and didn't keep that symmetry.", "Through their 2 O and 4 F, V1 and V2 each share corners with 6 V (V–O/F–V 143 to 158°). Through their 3 O and 3 F, V3 and V4 each share corners with 6 V (V–O/F–V 148 to 163°).", "Another structure of this formula, one from the Materials Project in space group P1 too but with its atoms arranged differently, lies 6 meV per atom above the crystal.", "Occupations of the d shells' natural orbitals, out of 1 for each spin, with U = 1 eV on V: V2, majority 0.97, 0.35, 0.31, 0.26, 0.22 and minority 0.29, 0.21, 0.20, 0.19, 0.09; V1, majority 0.38, 0.33, 0.30, 0.29, 0.25 and minority 0.36, 0.35, 0.29, 0.28, 0.25; V4, majority 0.93, 0.35, 0.30, 0.29, 0.23 and minority 0.29, 0.22, 0.21, 0.19, 0.10; V3, majority 0.93, 0.36, 0.31, 0.29, 0.22 and minority 0.30, 0.22, 0.21, 0.19, 0.09.", "The electrons with a U may settle in several states, and this is the lowest that a search found in this cell. The orbitals with a U have less symmetry than the starting structure, and the atoms were free to follow."]}, "run_times": {"relaxation_and_ground_state": ["The learned potential PET-OMat, first guess at the structure, which DFT may not use (16 atoms): 10 s on 4 vCPUs (AMD EPYC).", "r²SCAN+U single point, 5 runs (16 atoms): from 14 s (98 k-points, light settings) to 36 s (64 k-points, spin-polarised) on 4 vCPUs (Intel Xeon), summing to 2.3 min.", "r²SCAN+U single point, 74 runs: from 6 s (16 atoms, 98 k-points, spin-polarised, light settings) to 2.5 min (32 atoms, 128 k-points, spin-polarised) on 16 vCPUs, summing to 43 min.", "r²SCAN+U search for the lowest filling of the orbitals, 4 runs (spin-polarised, light settings): from 27 s (16 atoms, 18 k-points) to 94 s (16 atoms, 15 k-points) on 4 vCPUs (Intel Xeon), summing to 3.6 min.", "r²SCAN+U relaxation, 9 runs (spin-polarised): from 11 s (16 atoms, 64 k-points, 7 steps) to 3.5 min (32 atoms, 54 k-points, 10 steps) on 16 vCPUs, summing to 6.9 min.", "r²SCAN+U single point, 5 runs (spin-polarised, light settings): from 24 s (32 atoms, 49 k-points) to 38 s (32 atoms, 48 k-points) on 16 vCPUs (Intel Xeon), summing to 2.5 min.", "r²SCAN+U single point with band energies, 2 runs (32 atoms, 128 k-points, spin-polarised): 93 s (bands at 15 k-points) and 2.6 min (bands at 68 k-points) on 16 vCPUs (Intel Xeon).", "Together these used 15 vCPU-hours."]}}